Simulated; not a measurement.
{"formula": "Sr2EuI6", "space_group": "C2/m", "property": "band gap", "method": {"name": "HSE06, without phonons or spin–orbit coupling, but for the values that name the coupling", "program": "our DFT code", "known_error": "In our tests on three rock-salt chalcogenides of divalent europium, HSE06's gap was 1 to 1.5 eV narrower than the measured one, and we have no test on its other compounds."}, "notes": ["With divalent europium this gap depends on the code: VASP's is usually about 0.3 eV narrower than our DFT code's.", "That is with the moments along c, and is only an estimate, since a magnet's band edges may be other states in the two methods.", "Coordinates of k are in the reciprocal axes of the conventional cell.", "The remaining notes are on the crystal's structure and ground state.", "r²SCAN can make the volume of a compound of divalent Eu 5% too small.", "r²SCAN puts europium's filled 4f states too high, so the real gap may be much wider than r²SCAN's.", "r²SCAN+rVV10 can choose the wrong magnetic order, or give one to a crystal that really has none."], "caution": "The crystal's structure or ground state is in some doubt; see the notes after the results.", "structure": {"cell": {"a": 19.487, "b": 4.726, "c": 8.846, "beta": 97.41}, "sites": [["Sr", "4i", 0.3337, 0, 0.6685], ["Eu", "2a", 0, 0, 0], ["I", "4i", 0.1675, 0, 0.075], ["I", "4i", 0.1645, 0, 0.5876], ["I", "4i", 0.5028, 0, 0.7483]], "relaxed_in": "r²SCAN+rVV10", "starting_structure": "a guess, made by putting other elements into another crystal's structure, and relaxing or resizing it with learned potentials"}, "values": {"band_gap_eV": 3.29, "gap_type": "direct", "valence_top_at": "zone-boundary point k = (1, 0, 0)", "conduction_bottom_at": "zone-boundary point k = (1, 0, 0)", "least_direct_gap_eV": 3.29, "band_gap_with_spin_orbit_eV": 3.03}, "ground_state": {"method": "r²SCAN+rVV10", "program": "our DFT code", "energy_above_hull_meV_per_atom": 14, "band_gap_eV": 1.25, "band_gap_with_spin_orbit_eV": 0.98, "magnetic_order": "ferromagnetic", "kind_of_order_is_decided_in_this_method": false}, "notes_on_the_results": {"notes": ["Both edges belong to the majority spin.", "The valence bands are as high at Γ, to within 0.01 eV.", "The gap with spin–orbit coupling is HSE06's, less the 0.26 eV that the coupling takes from the gap in r²SCAN+rVV10 on this structure.", "The remaining notes are on the crystal's structure and ground state.", "Learned potentials relaxed some other structures of this formula and put them higher, and DFT didn't calculate them, so one may still be lower.", "The magnetic order is undecided, since the lowest states are too close to rank with confidence.", "The gap depends on the order: in r²SCAN+rVV10 and on the same k-points, another state, with opposed spins and no net moment, has a gap that is 0.08 eV wider."]}, "run_times": {"this_property": ["Our DFT code, HSE06 single point with band energies (9 atoms, 25 k-points, bands at 6 k-points, spin-polarised): 1.8 min on 16 vCPUs (Intel Xeon)."]}}